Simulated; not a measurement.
{"formula": "Sc5RhGa4", "space_group": "P4/mmm", "property": "plasma frequency and Fermi velocity", "method": {"name": "r²SCAN", "program": "The DFT code and BoltzTraP2 26.3.1", "known_error": "In our tests on 28 metals, its plasma frequencies missed the measured ones by 13% in the median and were mostly too high, most of all in the magnets Fe and FeSn, at 1.7 and 2.6 times the measured."}, "notes": ["BoltzTraP2 interpolated the bands from 304 irreducible k-points. The sums over the Fermi surface are at 300 K, without spin–orbit coupling. The plasma frequency is Drude's, unscreened. All electrons are taken to have one mean free path λ, which isn't calculated. Correlations that make electrons heavier are left out."], "structure": {"cell": {"a": 3.314, "c": 16.615}, "sites": [["Sc", "1a", 0, 0, 0], ["Sc", "2g", 0, 0, 0.2047], ["Sc", "2g", 0, 0, 0.4075], ["Rh", "1d", 0.5, 0.5, 0.5], ["Ga", "2h", 0.5, 0.5, 0.1026], ["Ga", "2h", 0.5, 0.5, 0.3071]], "relaxed_in": "r²SCAN", "starting_structure": "a calculated one from the Alexandria database"}, "values": {"plasma_frequency_eV": 3.32, "rms_fermi_velocity_1e5_m_per_s": 4.03, "resistivity_times_mean_free_path_1e-16_ohm_m2": 20.1, "lowest_plasma_frequency_eV": 2.54, "highest_plasma_frequency_eV": 3.64, "resistivity_times_mean_free_path_along_best_axis_1e-16_ohm_m2": 17.1, "resistivity_times_mean_free_path_along_worst_axis_1e-16_ohm_m2": 30.8}, "ground_state": {"method": "r²SCAN", "program": "dft", "energy_above_hull_meV_per_atom": 36, "magnetic_order": "none"}, "notes_on_the_results": {"notes": ["The plasma frequency is 3.64 eV in the ab plane and 2.54 along c, with a root mean square of 3.32. On their own k-mesh, these sums have 0.47 states per eV and atom at the Fermi level.", "The resistivity times λ is 17.1 × 10⁻¹⁶ Ω m² in the ab plane and 30.8 along c, with a harmonic mean of 20.1."]}, "run_times": {"this_property": ["r²SCAN single point with band energies (10 atoms, 288 k-points, bands at 56 k-points): 17 s on 4 vCPUs (AMD EPYC).", "r²SCAN single point with band energies, 4 runs (10 atoms, 288 k-points): from 10 s (bands at 128 k-points) to 19 s (bands at 320 k-points) on 16 vCPUs (AMD EPYC), summing to 58 s.", "BoltzTraP2, band interpolation and Boltzmann transport, 3 runs (10 atoms): from 6 s (10 bands, 56 irreducible k-points) to 7 s (9 bands, 128 irreducible k-points) on 4 vCPUs (Intel Xeon), summing to 19 s.", "Together these used 18 vCPU-minutes."]}}